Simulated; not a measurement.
{"formula": "Sr6Mn3RuO14", "space_group": "Amm2", "property": "relaxed structure and formation energy", "method": {"name": "r²SCAN+U (U = 1.7 eV on Mn)", "program": "dft", "known_error": "On oxides and halides with a U in our tests, it missed measured formation enthalpies by 0.03 eV per atom and volumes by 1% on average. Its competing phases and elements may have used one too. Put on one zero, their energies agreed within 0.13 meV per atom in nine of ten, but about one magnetic run in fifty ended in another state."}, "notes": ["A learned potential took the relaxation's first steps, and DFT finished it. No distortion of lower symmetry was looked for, except any that an order of spins or orbitals brings, so the crystal may be unstable against one.", "The hull is built from a list of measured and predicted phases of these elements, in the same method. Most of those were relaxed by a learned potential and then loosely by DFT, which in a few left the potential's cell as it was.", "The energies of the metals with a U, and of O₂, F₂ and Cl₂, each have a shift that is fitted to measured formation enthalpies.", "The states at the Fermi level are averaged over about 0.1 eV.", "A label such as Sr1 counts that element's sites, in the structure's order.", "The formation energy is relative to fcc Sr (ferromagnetic in r²SCAN, unlike the real metal; the moments lower that metal by about 8 meV per Sr atom), Mn's fitted energy, hcp Ru and O₂'s fitted energy.", "Our list of phases has no other structure of this formula, so none was compared.", "The calculation leaves out spin–orbit coupling, which is strong on Ru, and can change or remove the moments, and with them the order and any gap.", "r²SCAN+U can choose the wrong magnetic order, or give one to a crystal that really has none."], "caution": "Some of these results are doubtful; see the notes after them.", "structure": {"cell": {"a": 5.472, "b": 5.472, "c": 20.106}, "sites": [["Sr", "2a", 0, 0, 0], ["Sr", "2a", 0, 0, 0.1779], ["Sr", "2a", 0, 0, 0.3677], ["Sr", "2b", 0.5, 0, 0.5012], ["Sr", "2b", 0.5, 0, 0.6781], ["Sr", "2b", 0.5, 0, 0.8674], ["Mn", "2a", 0, 0, 0.5847], ["Mn", "2a", 0, 0, 0.7786], ["Mn", "2b", 0.5, 0, 0.0831], ["Ru", "2b", 0.5, 0, 0.2782], ["O", "2a", 0, 0, 0.4896], ["O", "2a", 0, 0, 0.6833], ["O", "2a", 0, 0, 0.8745], ["O", "2b", 0.5, 0, 0.1818], ["O", "2b", 0.5, 0, 0.3766], ["O", "2b", 0.5, 0, 0.9896], ["O", "8f", 0.2501, 0.25, 0.7789], ["O", "8f", 0.25, 0.2499, 0.0867]], "relaxed_in": "r²SCAN+U (U = 1.7 eV on Mn)", "before_relaxation": {"source": "a guess, made by putting other elements into another crystal's structure, and relaxing or resizing it with learned potentials", "space_group": "Amm2", "cell": {"a": 5.453, "b": 5.453, "c": 20.07}, "sites": [["Sr", "2a", 0, 0, 0], ["Sr", "2a", 0, 0, 0.1786], ["Sr", "2a", 0, 0, 0.3679], ["Sr", "2b", 0.5, 0, 0.5015], ["Sr", "2b", 0.5, 0, 0.6787], ["Sr", "2b", 0.5, 0, 0.8676], ["Mn", "2a", 0, 0, 0.5851], ["Mn", "2a", 0, 0, 0.7786], ["Mn", "2b", 0.5, 0, 0.0832], ["Ru", "2b", 0.5, 0, 0.2782], ["O", "2a", 0, 0, 0.4904], ["O", "2a", 0, 0, 0.6832], ["O", "2a", 0, 0, 0.8744], ["O", "2b", 0.5, 0, 0.182], ["O", "2b", 0.5, 0, 0.3766], ["O", "2b", 0.5, 0, 0.99], ["O", "8f", 0.2464, 0.2464, 0.7788], ["O", "8f", 0.2504, 0.2495, 0.0872]]}}, "values": {"formation_energy_eV_per_atom": -2.582, "energy_above_hull_meV_per_atom": 4, "band_gap_eV": 0.0, "states_at_fermi_level_per_eV_per_atom": 0.08, "unenhanced_sommerfeld_coefficient_mJ_per_K2_per_mol_of_atoms": 0.19, "density_g_per_cm3": 5.6, "volume_Å3_per_atom": 12.54, "magnetic_order": "antiferromagnetic", "kind_of_order_is_decided_in_this_method": false, "net_moment_μB_per_formula_unit": 0.0, "dimensions_of_bonding": 3, "is_polar": true, "nearest_neighbours_Å": {"Mn–O": 1.88, "Ru–O": 1.93, "Sr–O": 2.45}, "neighbours": {"Sr1, Sr3, Sr4 and Sr6": "9 O at 2.45 to 2.75 Å", "Sr2 and Sr5": "12 O at 2.67 to 2.81 Å [SrO₁₂ cuboctahedron]", "Mn1, Mn2 and Mn3": "6 O at 1.88 to 1.98 Å [MnO₆ octahedron]", "Ru": "6 O (4 at 1.93, 1 at 1.94 and 1 at 1.98 Å) [RuO₆ octahedron]", "O1, O3 and O6": "1 Mn at 1.88 to 1.93 Å and 5 Sr at 2.45 to 2.75 Å", "O2 and O8": "2 Mn at 1.92 to 1.98 Å (177 to 180° apart) and 4 Sr at 2.59 to 2.74 Å", "O4 and O7": "1 Ru at 1.93 to 1.94 Å, 1 Mn at 1.94 to 1.98 Å (Ru–O–Mn 179 to 180°) and 4 Sr at 2.63 to 2.81 Å", "O5": "1 Ru at 1.98 Å and 5 Sr (1 at 2.51 and 4 at 2.74 Å)"}, "shortest_distances_of_other_pairs_Å": {"Sr–Mn": 3.19, "Sr–Ru": 3.27, "Sr–Sr": 3.56, "Mn–Ru": 3.87, "Mn–Mn": 3.87}, "lowest_mixture_of_other_formulas": [{"formula": "Sr7Mn4O15", "space_group": "P2_1/c", "share_of_atoms": 0.481, "formation_energy_eV_per_atom": -2.709, "structure_is_from": "the Materials Project"}, {"formula": "Sr2MnRuO6", "space_group": "I4/m", "share_of_atoms": 0.324, "formation_energy_eV_per_atom": -2.365, "structure_is_from": "the Materials Project"}, {"formula": "Sr6Mn2RuO12", "space_group": "C2/m", "share_of_atoms": 0.194, "formation_energy_eV_per_atom": -2.653, "structure_is_by_analogy": true}], "energy_above_that_mixture_meV_per_atom": 4}, "notes_on_the_results": {"notes": ["Through its 9 to 12 O, each Sr shares faces with 5 to 6 Sr, 2 to 6 Mn and 0 to 2 Ru, edges with 0 to 4 Sr, and corners with 8 to 12 Sr, 0 to 1 Mn and 0 to 1 Ru. Through its 6 O, Mn1 shares faces with 8 Sr, and corners with 1 Sr and 5 Mn (Mn–O–Mn 177 to 180°). Through its 6 O, Mn2 shares faces with 8 Sr, and corners with 1 Sr, 1 Mn (Mn–O–Mn 180°) and 4 Ru. Through its 6 O, Mn3 shares faces with 8 Sr, and corners with 1 Sr, 4 Mn (Mn–O–Mn 177°) and 1 Ru. Through its 6 O, Ru shares faces with 8 Sr, and corners with 1 Sr and 5 Mn.", "The relaxed crystal is itself among the listed phases, one built by analogy with a form of Sr₆Mn₃FeO₁₄.", "The magnetic order is undecided, since the lowest states are too close to rank with confidence.", "Occupations of the d shells' natural orbitals, out of 1 for each spin, with U = 1.7 eV on Mn: Mn1, majority 1.00, 0.99 × 2, 0.61, 0.53 and minority 0.27, 0.25, 0.12 × 3; Mn2, majority 0.99 × 2, 0.98, 0.67, 0.51 and minority 0.28, 0.21, 0.13 × 2, 0.12; Mn3, majority 1.00, 0.99 × 2, 0.63, 0.51 and minority 0.27, 0.25, 0.13 × 2, 0.12.", "The electrons with a U may settle in several states, and this is the lowest that a search found in this cell.", "The crystal comes out as a metal with its U, which suits insulators: a U favours moments, and an order of charges or orbitals that would open a gap can be missed."]}, "run_times": {"relaxation_and_ground_state": ["The learned potential PET-OMat, first guess at the structure, which DFT may not use (24 atoms): 12 s on 4 vCPUs (Intel Xeon).", "r²SCAN+U single point, 7 runs (24 atoms): from 39 s to 66 s (both of those: 36 k-points, spin-polarised) on 4 vCPUs (AMD EPYC), summing to 5.9 min.", "r²SCAN+U single point, 46 runs (spin-polarised): from 12 s (48 atoms, 12 k-points, light settings) to 7.1 min (48 atoms, 192 k-points) on 16 vCPUs (AMD EPYC), summing to 40 min.", "r²SCAN+U search for the lowest filling of the orbitals, 2 runs (spin-polarised, light settings): 1.7 min (48 atoms, 9 k-points) and 2.3 min (24 atoms, 15 k-points) on 4 vCPUs (AMD EPYC).", "r²SCAN+U relaxation, 5 runs (spin-polarised): from 83 s (24 atoms, 189 k-points, 7 steps) to 7.1 min (48 atoms, 75 k-points, 8 steps) on 16 vCPUs, summing to 19 min.", "r²SCAN+U single point with band energies (48 atoms, 192 k-points, bands at 96 k-points, spin-polarised): 4.7 min on 16 vCPUs (AMD EPYC).", "Together these used 18 vCPU-hours."]}}